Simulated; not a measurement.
{"formula": "La2GaGe2", "space_group": "C2/m", "property": "electric field gradients and quadrupole couplings", "method": {"name": "r²SCAN", "program": "dft", "known_error": "In our tests on 74 crystals, 83 quadrupole couplings of various elements lay typically 10% from the measured ones, and within 25% four times in five, though small ones can be far off."}, "notes": ["The gradients are for atoms at rest. Vzz is the tensor's principal value of largest size. A coupling is the size of eQVzz/h, for the isotope's tabulated quadrupole moment Q (Stone, IAEA, INDC(NDS)-0833, 2021). A site's number counts its element's sites in the structure's order.", "At La1, La2, Ge1 and Ge2, a coarser mesh of k-points may change the gradient by up to a quarter, or by 0.04 × 10²¹ V/m² where it is small."], "values": {"sites": {"La1": {"Vzz_1e21_V_per_m2": 12.1, "asymmetry": 0.47, "isotope": "139La", "quadrupole_coupling_size_MHz": 60.2, "highest_NQR_line_MHz": 12.6}, "La2": {"Vzz_1e21_V_per_m2": 3.56, "asymmetry": 0.2, "isotope": "139La", "quadrupole_coupling_size_MHz": 17.7, "highest_NQR_line_MHz": 3.78}, "Ga": {"Vzz_1e21_V_per_m2": -4.73, "asymmetry": 0.35, "Vzz_axis": "at 53° to its shortest bond (to Ge)", "isotope": "69Ga", "quadrupole_coupling_size_MHz": 19.5, "highest_NQR_line_MHz": 9.97}, "Ge1": {"Vzz_1e21_V_per_m2": -5.68, "asymmetry": 0.69, "isotope": "73Ge", "quadrupole_coupling_size_MHz": 26.9, "highest_NQR_line_MHz": 4.31}, "Ge2": {"Vzz_1e21_V_per_m2": 5.92, "asymmetry": 0.5, "isotope": "73Ge", "quadrupole_coupling_size_MHz": 28.1, "highest_NQR_line_MHz": 4.58}}}, "structure": {"cell": {"a": 11.497, "b": 4.289, "c": 11.003, "beta": 111.1}, "sites": [["La", "4i", 0.0897, 0, 0.4101], ["La", "4i", 0.2982, 0, 0.8538], ["Ga", "4i", 0.4562, 0, 0.2046], ["Ge", "4i", 0.0612, 0, 0.9269], ["Ge", "4i", 0.3406, 0, 0.3578]], "relaxed_in": "r²SCAN", "starting_structure": "a calculated one from the Alexandria database"}, "ground_state": {"method": "r²SCAN", "program": "dft", "energy_above_hull_meV_per_atom": 17, "magnetic_order": "none"}, "notes_on_the_results": {"notes": ["By Löwdin's projections, Ga's p orbital along the axis of Vzz holds 0.85 electrons, and the two across it 0.70 each on average. These counts move charge from anions to cations, so they compare only between sites with like neighbours, and to about 0.03 electron. In our tests an imbalance of under 0.2 electron followed the gradient poorly."]}, "run_times": {"this_property": ["r²SCAN single point with electric field gradients, 2 runs (10 atoms): 23 s (800 k-points) and 43 s (1,680 k-points) on 16 vCPUs (AMD EPYC).", "r²SCAN single point (10 atoms, 400 k-points): 21 s on 16 vCPUs (AMD EPYC).", "Together these used 23 vCPU-minutes."]}}